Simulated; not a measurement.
{"material": "amorphous Hf₇₈La₁₄Si₈ oxide", "nominal_atomic_percent": {"Hf": 26.62, "La": 4.78, "O": 65.87, "Si": 2.73}, "how_its_cells_were_made": "The learned potential PET-MAD-S 1.6 cooled 6 melts of about 99 atoms (starting temperature 4400 to 4500 K) at 97 to 99 K/ps, with its pressure corrected to DFT's, to 45% of their starting temperature, and then to 300 K in a few ps. VASP, in r²SCAN+rVV10 without spin, then relaxed each glass's atoms and volume at 0 K. Springs kept the hot anions from pairing. So fast a quench leaves more disorder than a real glass has, and the composition may really crystallise or unmix.", "cells": 6, "density": {"method": "The volume that VASP's r²SCAN+rVV10 gave after the learned potential's quench.", "known_error": "It was 4% from the measured density (root mean square) in 45 oxide glasses and dense films.", "g_per_cm3": 8.35}, "thermal_conductivity": {"method": "Calculated by the harmonic theory of Allen and Feldman, in r²SCAN+rVV10 without spin, by our plane-wave PAW DFT code. That relaxed each cell's atoms again at its volume, to 0.003 eV/Å, and found its force constants by perturbation theory, at 500 eV and Γ. They were interpolated to 4×4×4 wavevectors, with the long-ranged forces of the Born charges. A mode's diffusivity sums its couplings to the others by the heat flux, and we gave that sum's delta function a Gaussian's standard deviation of 1.1 to 1.2 meV, which is four spacings of the lower half of the modes. The modes have Bose–Einstein statistics, and the structure is frozen at every temperature. Anharmonicity, the long free paths of sound waves, any electrons' heat and a film's interfaces are left out.", "known_error": "It usually reads low, and it failed its check on films. For about 55 bulk oxide glasses at room temperature, it gave a median 0.8 of the measured value, and 0.65 to 1.1 for eight in ten. About a quarter of those were measured as diffusivities, which we multiplied by our own heat capacities. For 19 oxide and nitride films the median was 0.8 too, but that range was 0.5 to 1.6, and it predicted the changes between one laboratory's films no better than assuming none. In–Zn and In–Ga–Zn oxides read 0.45 to 0.75, and no oxide of Hf or Zr could be checked. Other temperatures are nearly unchecked, and the cold values can be much lower still, as Si₃N₄'s was at 100 K.", "numerical_tests": "In tests on three to fourteen oxide cells each, other k-points, a higher cutoff or HSE06 moved the value at 300 K by under 2%. Twice the atoms moved Al₂O₃'s by 2%, and SiO₂'s by −1 ± 8%. VASP's force constants, with our own sum, agreed within 3% in two cells.", "cautions": ["Some of these results are doubtful; see the notes after them."], "at_300_k_w_per_m_k": 0.769, "its_standard_error_over_the_cells": 0.007, "by_cell_at_300_k_w_per_m_k": {"1": 0.766, "2": 0.782, "3": 0.75, "4": 0.763, "5": 0.796, "6": 0.754}, "thermal_diffusivity_at_300_k_mm2_per_s": 0.32, "by_temperature_w_per_m_k": {"100 K": 0.394, "150 K": 0.533, "200 K": 0.638, "250 K": 0.714, "300 K": 0.769, "400 K": 0.836, "500 K": 0.874, "600 K": 0.897}, "notes_on_the_results": {"cautions": ["In cell 6, some interpolated modes away from Γ are imaginary, and are left out."]}}, "minimum_thermal_conductivity": {"method": "Cahill and Pohl's formula, for comparison, with the speeds of sound from Voigt's averages of VASP's r²SCAN+rVV10 elastic constants. For those a learned potential proposed how the ions follow a strain.", "known_error": "For about 75 oxides and nitrides, the value at 300 K was a median 1.0 times the measured one, and 0.7 to 1.6 for eight in ten. Such cells' Young's moduli average about a fifth under the measured ones, so the speeds are probably a tenth low.", "longitudinal_and_transverse_speeds_km_per_s": [4.48, 2.33], "at_300_k_w_per_m_k": 0.84, "at_high_temperature_w_per_m_k": 0.92}, "thermodynamics": {"method": "Our harmonic sums over the same r²SCAN+rVV10 modes of our DFT code, at constant volume.", "known_error": "They weren't checked against measurements. They leave out anharmonicity, expansion, the glass transition and the configurational entropy.", "heat_capacity_j_per_g_k": {"100 K": 0.125, "150 K": 0.183, "200 K": 0.228, "250 K": 0.262, "300 K": 0.288, "400 K": 0.32, "500 K": 0.339, "600 K": 0.35}, "vibrational_entropy_at_300_k_j_per_k_and_mole_of_atoms": 20.7, "zero_point_energy_mev_per_atom": 68.2}, "vibrations": {"method": "Our sums over the same harmonic r²SCAN+rVV10 modes and Allen–Feldman diffusivities of our DFT code, with the cells pooled. A participation ratio is 1 where all atoms share a mode's energy equally.", "known_error": "They weren't checked against measurements. In four cells of various glasses, VASP's wavenumbers agreed within about 5 cm⁻¹ (root mean square). So small a cell describes the lowest band poorly, and overstates a localised mode's participation ratio.", "columns": ["per cent of the modes", "their mean diffusivity in mm²/s", "per cent of the conductivity at 300 K", "their mean participation ratio at Γ", "per cent of the infrared intensity at Γ, by the Born charges of every cell"], "by_wavenumber_per_cm": {"0 to 100": [10.9, 0.519, 23.2, 0.23, 1.1], "100 to 200": [19.6, 0.35, 27.2, 0.3, 5.5], "200 to 300": [14.7, 0.234, 12.7, 0.35, 15.5], "300 to 400": [13.4, 0.286, 12.6, 0.32, 26.5], "400 to 500": [13.2, 0.292, 11.0, 0.31, 21.5], "500 to 600": [11.6, 0.278, 7.7, 0.28, 13.9], "600 to 700": [6.9, 0.293, 4.0, 0.25, 5.3], "700 to 800": [5.4, 0.177, 1.5, 0.17, 3.2], "800 to 900": [2.0, 0.051, 0.1, 0.05, 2.1], "900 to 1000": [1.7, 0.048, 0.1, 0.04, 3.6], "1000 to 1100": [0.7, 0.052, 0.0, 0.03, 1.7]}}, "dielectric_response": {"method": "Perturbation theory in r²SCAN+rVV10 by our DFT code, on a shifted 2×2×2 mesh, with the ions' part from the harmonic modes at Γ. One soft mode can dominate that part in a cell, so these are medians over every cell.", "known_error": "These weren't themselves checked against measurements. In 356 oxide cells both constants were a median 2% above those of a method in VASP, whose static constant erred by about 25% against measured oxides. That one was 1.6 to 1.8 times too high for five of nine films with much La or Zr, and only 0.4 to 0.6 of the four highest measured constants, those of Nb₂O₅, SrTa₂O₆, LaLuO₃ and a bismuth borate.", "electronic_dielectric_constant": 4.09, "static_dielectric_constant": 19.8, "mean_born_charges_e": {"Hf": 4.89, "La": 4.25, "O": -2.42, "Si": 3.49}}, "run_times": ["r²SCAN+rVV10 relaxation, perturbation theory with a field and Allen–Feldman sums in our DFT code, 6 runs (97 to 102 atoms): 667 to 1,192 s each on 16 vCPUs (AMD EPYC)."]}